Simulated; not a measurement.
{"series": "Ions by the loss of L from RuL (L neutral), in the gas", "what_changes": "the ligand L", "about": "These values are gathered from the members' own records, and the series may have further members that aren't given here. A pair of members is compared in the methods that have both. The methods disagree on it if two put it in opposite orders, each by more than any stated margin, and it's otherwise too close to tell if one is within that margin. Signs are counted likewise. A percentage is null where the mean size is within the margin. Agreement between methods doesn't show that they're right.", "quantities": [{"quantity": "the threshold at 0 K of dissociative ionisation, in eV", "methods_and_checks": ["A threshold is the least energy that an electron has to bring for the parts at rest, with no barrier or resonance calculated, and a negative one means that the step gives out energy. Single points in PySCF, in a triple-zeta basis with diffuse functions (quadruple zeta for CCSD(T)), on ωB97X-D3(BJ) structures, with a shared spin–orbit shift and, unless the value is vertical, zero-point energy. A member may never have been made. Each ion has the lowest form that any start reached. Other isomers weren't searched for, and may lie lower. The check that follows covers only the members that are marked as within it. On 16 measured thresholds of dissociative ionisation (of halomethanes, three hydrides and three carbonyls), ωB97M-V is off by a mean of 0.25 eV (2.1%), which passes the limit of 3% that was set beforehand, as do its trends."], "members": [{"member": "e⁻ + Ru(C6H6) → Ru⁺ + C6H6 + 2 e⁻ (L = C6H6, benzene)", "note": "ωB97M-V is 0.48 eV from CCSD(T) for this value, so the main value is unsure. CCSD(T) is unsure, since its triples move it by 0.85 eV for this value. Its own record has more doubts.", "ωB97M-V": 8.79, "PBE0-D3(BJ)": 9.08, "r²SCAN-D4": 9.41, "B2GP-PLYP-D3(BJ)": 9.24, "CCSD(T)": 9.26}, {"member": "e⁻ + Ru(PhEt) → Ru⁺ + PhEt + 2 e⁻ (L = PhEt, ethylbenzene)", "note": "One determinant may give only part of the spin–orbit lowering of the free Ru⁺, so thresholds that produce it may be too high.", "ωB97M-V": 8.82, "PBE0-D3(BJ)": 9.11, "r²SCAN-D4": 9.44, "B2GP-PLYP-D3(BJ)": 9.3}, {"member": "e⁻ + Ru(cod) → Ru⁺ + cod + 2 e⁻ (L = cod, 1,5-cyclooctadiene)", "note": "ωB97M-V lies 0.54 eV outside the other functionals' range for this value, so the main value is unsure. In smaller compounds of transition metals where it did so, CCSD(T) usually lay towards the others. One determinant may give only part of the spin–orbit lowering of the free Ru⁺, so thresholds that produce it may be too high.", "ωB97M-V": 9.77, "PBE0-D3(BJ)": 10.31, "r²SCAN-D4": 10.81, "B2GP-PLYP-D3(BJ)": 10.58}, {"member": "e⁻ + Ru(chd) → Ru⁺ + chd + 2 e⁻ (L = chd, 1,3-cyclohexadiene)", "note": "ωB97M-V is 0.59 eV from CCSD(T) for this value, so the main value is unsure. CCSD(T) is unsure, since its triples move it by 0.94 eV for this value. Its own record has more doubts.", "ωB97M-V": 9.14, "PBE0-D3(BJ)": 9.56, "r²SCAN-D4": 9.96, "B2GP-PLYP-D3(BJ)": 9.78, "CCSD(T)": 9.73}, {"member": "e⁻ + Ru(C4H6) → Ru⁺ + 1,3-C4H6 + 2 e⁻ (L = C4H6, butadiene)", "note": "ωB97M-V is 0.49 eV from CCSD(T) for this value, so the main value is unsure. CCSD(T) is unsure, since its triples move it by 0.91 eV for this value. Its own record has more doubts.", "ωB97M-V": 9.19, "PBE0-D3(BJ)": 9.57, "r²SCAN-D4": 9.96, "B2GP-PLYP-D3(BJ)": 9.7, "CCSD(T)": 9.68}, {"member": "e⁻ + Ru(dmbd) → Ru⁺ + dmbd + 2 e⁻ (L = dmbd, 2,3-dimethylbutadiene)", "note": "ωB97M-V is 0.54 eV from CCSD(T) for this value, so the main value is unsure. CCSD(T) is unsure, since its triples move it by 0.93 eV for this value. Its own record has more doubts.", "ωB97M-V": 9.24, "PBE0-D3(BJ)": 9.66, "r²SCAN-D4": 10.05, "B2GP-PLYP-D3(BJ)": 9.84, "CCSD(T)": 9.78}, {"member": "e⁻ + Ru(C2H4) → Ru⁺ + C2H4 + 2 e⁻ (L = C2H4, ethylene)", "note": "One determinant may give only part of the spin–orbit lowering of the free Ru⁺, so thresholds that produce it may be too high.", "ωB97M-V": 8.43, "PBE0-D3(BJ)": 8.86, "r²SCAN-D4": 9.23, "B2GP-PLYP-D3(BJ)": 8.71, "CCSD(T)": 8.66}, {"member": "e⁻ + Ru(CO) → Ru⁺ + CO + 2 e⁻ (L = CO, carbonyl)", "note": "CCSD(T) is unsure, since its triples move it by 0.65 eV for this value. One determinant may give only part of the spin–orbit lowering of the free Ru⁺, so thresholds that produce it may be too high.", "ωB97M-V": 8.79, "PBE0-D3(BJ)": 9.43, "r²SCAN-D4": 9.93, "B2GP-PLYP-D3(BJ)": 9.32, "CCSD(T)": 9.14}, {"member": "e⁻ + Ru(N2) → Ru⁺ + N2 + 2 e⁻ (L = N2, dinitrogen)", "note": "CCSD(T) is unsure, since its triples move it by 0.61 eV for this value. One determinant may give only part of the spin–orbit lowering of the free Ru⁺, so thresholds that produce it may be too high.", "ωB97M-V": 7.46, "PBE0-D3(BJ)": 8.0, "r²SCAN-D4": 8.47, "B2GP-PLYP-D3(BJ)": 7.88, "CCSD(T)": 7.67}, {"member": "e⁻ + Ru(CNMe) → Ru⁺ + CNMe + 2 e⁻ (L = CNMe, methyl isocyanide)", "note": "ωB97M-V is 0.36 eV from CCSD(T) for this value, so the main value is unsure. CCSD(T) is unsure, since its triples move it by 0.64 eV for this value. Its own record has more doubts.", "ωB97M-V": 8.62, "PBE0-D3(BJ)": 9.25, "r²SCAN-D4": 9.7, "B2GP-PLYP-D3(BJ)": 9.15, "CCSD(T)": 8.98}, {"member": "e⁻ + Ru(PH3) → Ru⁺ + PH3 + 2 e⁻ (L = PH3, phosphine)", "note": "One start of Ru(PH3) rearranged or fell apart, and ended 0.2 eV lower in the search's def2-SVP. The values are for the intact form. One determinant may give only part of the spin–orbit lowering of the free Ru⁺, so thresholds that produce it may be too high.", "ωB97M-V": 8.14, "PBE0-D3(BJ)": 8.4, "r²SCAN-D4": 8.64, "B2GP-PLYP-D3(BJ)": 8.4, "CCSD(T)": 8.36}, {"member": "e⁻ + Ru(PMe3) → Ru⁺ + PMe3 + 2 e⁻ (L = PMe3, trimethylphosphine)", "note": "CCSD(T) is unsure, since its triples move it by 0.61 eV for this value. In the reference determinant of B2GP-PLYP-D3(BJ), Ru(PMe3) is a mixture of spins (⟨S²⟩ is 2.30, against 2.00 for a pure triplet), which makes B2GP-PLYP-D3(BJ) less sure. Its own record has more doubts.", "ωB97M-V": 8.49, "PBE0-D3(BJ)": 8.78, "r²SCAN-D4": 9.06, "B2GP-PLYP-D3(BJ)": 8.77, "CCSD(T)": 8.83}, {"member": "e⁻ + Ru(NH3) → Ru⁺ + NH3 + 2 e⁻ (L = NH3, ammine)", "note": "The methods disagree on the spin of Ru(NH3): the triplet is lower in ωB97M-V, by up to 0.22 eV. The relaxed Ru(NH3) is taken as the quintet in every method. One determinant may give only part of the spin–orbit lowering of the free Ru⁺, so thresholds that produce it may be too high.", "ωB97M-V": 7.29, "PBE0-D3(BJ)": 7.72, "r²SCAN-D4": 7.96, "B2GP-PLYP-D3(BJ)": 7.55, "CCSD(T)": 7.61}, {"member": "e⁻ + Ru(tBu-dad) → Ru⁺ + tBu-dad + 2 e⁻ (L = tBu-dad, 1,4-di-tert-butyl-1,4-diazabutadiene)", "note": "The methods disagree on the spin of Ru(tBu-dad): the singlet is lower in r²SCAN-D4, by up to 0.09 eV. The relaxed Ru(tBu-dad) is taken as the triplet in every method. ωB97M-V lies 0.48 eV outside the other functionals' range for this value, so the main value is unsure. In smaller compounds of transition metals where it did so, CCSD(T) usually lay towards the others. Its own record has more doubts.", "ωB97M-V": 9.19, "PBE0-D3(BJ)": 9.7, "r²SCAN-D4": 10.28, "B2GP-PLYP-D3(BJ)": 9.66}], "agreement": {"margin": 0.05, "all methods": {"on_each_member's_sign": {"agree": 14, "disagree": 0}, "on_each_pair's_order": {"agree": 77, "disagree": 6, "too_close_to_tell": 8}}, "PBE0-D3(BJ) against ωB97M-V": {"on_each_member's_sign": {"agree": 14, "disagree": 0}, "on_each_pair's_order": {"agree": 80, "disagree": 3, "too_close_to_tell": 8}, "mean_difference": 0.434, "mean_absolute_difference_as_percent_of_the_mean_size": 5.0, "mean_absolute_difference_in_changes_between_members_as_percent_of_their_mean_size": 19.0}, "r²SCAN-D4 against ωB97M-V": {"on_each_member's_sign": {"agree": 14, "disagree": 0}, "on_each_pair's_order": {"agree": 78, "disagree": 3, "too_close_to_tell": 10}, "mean_difference": 0.824, "mean_absolute_difference_as_percent_of_the_mean_size": 9.5, "mean_absolute_difference_in_changes_between_members_as_percent_of_their_mean_size": 32.6}, "B2GP-PLYP-D3(BJ) against ωB97M-V": {"on_each_member's_sign": {"agree": 14, "disagree": 0}, "on_each_pair's_order": {"agree": 83, "disagree": 0, "too_close_to_tell": 8}, "mean_difference": 0.466, "mean_absolute_difference_as_percent_of_the_mean_size": 5.4, "mean_absolute_difference_in_changes_between_members_as_percent_of_their_mean_size": 23.7}, "CCSD(T) against ωB97M-V": {"on_each_member's_sign": {"agree": 11, "disagree": 0}, "on_each_pair's_order": {"agree": 51, "disagree": 0, "too_close_to_tell": 4}, "mean_difference": 0.375, "mean_absolute_difference_as_percent_of_the_mean_size": 4.4, "mean_absolute_difference_in_changes_between_members_as_percent_of_their_mean_size": 20.7}}}, {"quantity": "the threshold at 0 K of dissociative attachment, with the electron on what remains, in eV", "methods_and_checks": ["A threshold is the least energy that an electron has to bring for the parts at rest, with no barrier or resonance calculated, and a negative one means that the step gives out energy. Single points in PySCF, in a triple-zeta basis with diffuse functions (quadruple zeta for CCSD(T)), on ωB97X-D3(BJ) structures, with a shared spin–orbit shift and, unless the value is vertical, zero-point energy. A member may never have been made. Each ion has the lowest form that any start reached. Other isomers weren't searched for, and may lie lower. Thresholds of attachment aren't checked against measurements."], "members": [{"member": "e⁻ + Ru(C6H6) → Ru⁻ + C6H6 (L = C6H6, benzene)", "note": "One determinant may give only part of the spin–orbit lowering of the free Ru⁻, so thresholds that produce it may be too high.", "ωB97M-V": 0.96, "PBE0-D3(BJ)": 0.99, "r²SCAN-D4": 1.06, "B2GP-PLYP-D3(BJ)": 1.23, "CCSD(T)": 1.02}, {"member": "e⁻ + Ru(PhEt) → Ru⁻ + PhEt (L = PhEt, ethylbenzene)", "note": "One determinant may give only part of the spin–orbit lowering of the free Ru⁻, so thresholds that produce it may be too high.", "ωB97M-V": 1.0, "PBE0-D3(BJ)": 1.02, "r²SCAN-D4": 1.09, "B2GP-PLYP-D3(BJ)": 1.28}, {"member": "e⁻ + Ru(cod) → Ru⁻ + cod (L = cod, 1,5-cyclooctadiene)", "note": "One determinant may give only part of the spin–orbit lowering of the free Ru⁻, so thresholds that produce it may be too high.", "ωB97M-V": 1.95, "PBE0-D3(BJ)": 2.23, "r²SCAN-D4": 2.45, "B2GP-PLYP-D3(BJ)": 2.56}, {"member": "e⁻ + Ru(chd) → Ru⁻ + chd (L = chd, 1,3-cyclohexadiene)", "note": "CCSD(T) is unsure, since its triples move it by 0.63 eV for this value. One determinant may give only part of the spin–orbit lowering of the free Ru⁻, so thresholds that produce it may be too high.", "ωB97M-V": 1.32, "PBE0-D3(BJ)": 1.47, "r²SCAN-D4": 1.61, "B2GP-PLYP-D3(BJ)": 1.76, "CCSD(T)": 1.49}, {"member": "e⁻ + Ru(C4H6) → Ru⁻ + 1,3-C4H6 (L = C4H6, butadiene)", "note": "One determinant may give only part of the spin–orbit lowering of the free Ru⁻, so thresholds that produce it may be too high.", "ωB97M-V": 1.36, "PBE0-D3(BJ)": 1.49, "r²SCAN-D4": 1.6, "B2GP-PLYP-D3(BJ)": 1.69, "CCSD(T)": 1.44}, {"member": "e⁻ + Ru(dmbd) → Ru⁻ + dmbd (L = dmbd, 2,3-dimethylbutadiene)", "note": "CCSD(T) is unsure, since its triples move it by 0.62 eV for this value. One determinant may give only part of the spin–orbit lowering of the free Ru⁻, so thresholds that produce it may be too high.", "ωB97M-V": 1.41, "PBE0-D3(BJ)": 1.57, "r²SCAN-D4": 1.7, "B2GP-PLYP-D3(BJ)": 1.83, "CCSD(T)": 1.54}, {"member": "e⁻ + Ru(C2H4) → Ru⁻ + C2H4 (L = C2H4, ethylene)", "note": "One determinant may give only part of the spin–orbit lowering of the free Ru⁻, so thresholds that produce it may be too high.", "ωB97M-V": 0.61, "PBE0-D3(BJ)": 0.78, "r²SCAN-D4": 0.88, "B2GP-PLYP-D3(BJ)": 0.7, "CCSD(T)": 0.42}, {"member": "e⁻ + Ru(CO) → Ru⁻ + CO (L = CO, carbonyl)", "note": "One determinant may give only part of the spin–orbit lowering of the free Ru⁻, so thresholds that produce it may be too high.", "ωB97M-V": 0.96, "PBE0-D3(BJ)": 1.34, "r²SCAN-D4": 1.58, "B2GP-PLYP-D3(BJ)": 1.31, "CCSD(T)": 0.89}, {"member": "e⁻ + Ru(N2) → Ru⁻ + N2 (L = N2, dinitrogen)", "note": "One determinant may give only part of the spin–orbit lowering of the free Ru⁻, so thresholds that produce it may be too high.", "ωB97M-V": -0.37, "PBE0-D3(BJ)": -0.08, "r²SCAN-D4": 0.12, "B2GP-PLYP-D3(BJ)": -0.14, "CCSD(T)": -0.57}, {"member": "e⁻ + Ru(CNMe) → Ru⁻ + CNMe (L = CNMe, methyl isocyanide)", "note": "One determinant may give only part of the spin–orbit lowering of the free Ru⁻, so thresholds that produce it may be too high.", "ωB97M-V": 0.79, "PBE0-D3(BJ)": 1.16, "r²SCAN-D4": 1.35, "B2GP-PLYP-D3(BJ)": 1.13, "CCSD(T)": 0.74}, {"member": "e⁻ + Ru(PH3) → Ru⁻ + PH3 (L = PH3, phosphine)", "note": "One start of Ru(PH3) rearranged or fell apart, and ended 0.2 eV lower in the search's def2-SVP. The values are for the intact form. One determinant may give only part of the spin–orbit lowering of the free Ru⁻, so thresholds that produce it may be too high.", "ωB97M-V": 0.31, "PBE0-D3(BJ)": 0.31, "r²SCAN-D4": 0.28, "B2GP-PLYP-D3(BJ)": 0.38, "CCSD(T)": 0.12}, {"member": "e⁻ + Ru(PMe3) → Ru⁻ + PMe3 (L = PMe3, trimethylphosphine)", "note": "In the reference determinant of B2GP-PLYP-D3(BJ), Ru(PMe3) is a mixture of spins (⟨S²⟩ is 2.30, against 2.00 for a pure triplet), which makes B2GP-PLYP-D3(BJ) less sure. One determinant may give only part of the spin–orbit lowering of the free Ru⁻, so thresholds that produce it may be too high.", "ωB97M-V": 0.67, "PBE0-D3(BJ)": 0.7, "r²SCAN-D4": 0.71, "B2GP-PLYP-D3(BJ)": 0.75, "CCSD(T)": 0.59}, {"member": "e⁻ + Ru(NH3) → Ru⁻ + NH3 (L = NH3, ammine)", "note": "The methods disagree on the spin of Ru(NH3): the triplet is lower in ωB97M-V, by up to 0.22 eV. The relaxed Ru(NH3) is taken as the quintet in every method. One determinant may give only part of the spin–orbit lowering of the free Ru⁻, so thresholds that produce it may be too high.", "ωB97M-V": -0.54, "PBE0-D3(BJ)": -0.37, "r²SCAN-D4": -0.39, "B2GP-PLYP-D3(BJ)": -0.47, "CCSD(T)": -0.63}, {"member": "e⁻ + Ru(tBu-dad) → Ru⁻ + tBu-dad (L = tBu-dad, 1,4-di-tert-butyl-1,4-diazabutadiene)", "note": "The methods disagree on the spin of Ru(tBu-dad): the singlet is lower in r²SCAN-D4, by up to 0.09 eV. The relaxed Ru(tBu-dad) is taken as the triplet in every method. One determinant may give only part of the spin–orbit lowering of the free Ru⁻, so thresholds that produce it may be too high.", "ωB97M-V": 1.36, "PBE0-D3(BJ)": 1.61, "r²SCAN-D4": 1.92, "B2GP-PLYP-D3(BJ)": 1.65}], "agreement": {"margin": 0.05, "all methods": {"on_each_member's_sign": {"agree": 13, "disagree": 1}, "on_each_pair's_order": {"agree": 77, "disagree": 6, "too_close_to_tell": 8}}, "PBE0-D3(BJ) against ωB97M-V": {"on_each_member's_sign": {"agree": 14, "disagree": 0}, "on_each_pair's_order": {"agree": 80, "disagree": 3, "too_close_to_tell": 8}, "mean_difference": 0.174, "mean_absolute_difference_as_percent_of_the_mean_size": 17.9, "mean_absolute_difference_in_changes_between_members_as_percent_of_their_mean_size": 19.2}, "r²SCAN-D4 against ωB97M-V": {"on_each_member's_sign": {"agree": 13, "disagree": 1}, "on_each_pair's_order": {"agree": 78, "disagree": 3, "too_close_to_tell": 10}, "mean_difference": 0.298, "mean_absolute_difference_as_percent_of_the_mean_size": 31.1, "mean_absolute_difference_in_changes_between_members_as_percent_of_their_mean_size": 32.7}, "B2GP-PLYP-D3(BJ) against ωB97M-V": {"on_each_member's_sign": {"agree": 14, "disagree": 0}, "on_each_pair's_order": {"agree": 82, "disagree": 0, "too_close_to_tell": 9}, "mean_difference": 0.276, "mean_absolute_difference_as_percent_of_the_mean_size": 28.4, "mean_absolute_difference_in_changes_between_members_as_percent_of_their_mean_size": 23.7}, "CCSD(T) against ωB97M-V": {"on_each_member's_sign": {"agree": 11, "disagree": 0}, "on_each_pair's_order": {"agree": 51, "disagree": 0, "too_close_to_tell": 4}, "mean_difference": -0.0391, "mean_absolute_difference_as_percent_of_the_mean_size": 14.1, "mean_absolute_difference_in_changes_between_members_as_percent_of_their_mean_size": 20.6}}}, {"quantity": "the threshold at 0 K of dissociative attachment, with the electron on what is lost, in eV", "methods_and_checks": ["A threshold is the least energy that an electron has to bring for the parts at rest, with no barrier or resonance calculated, and a negative one means that the step gives out energy. Single points in PySCF, in a triple-zeta basis with diffuse functions (quadruple zeta for CCSD(T)), on ωB97X-D3(BJ) structures, with a shared spin–orbit shift and, unless the value is vertical, zero-point energy. A member may never have been made. Each ion has the lowest form that any start reached. Other isomers weren't searched for, and may lie lower. Thresholds of attachment aren't checked against measurements."], "members": [{"member": "e⁻ + Ru(CNMe) → Ru + CNMe⁻ (as loosely held pieces) (L = CNMe, methyl isocyanide)", "note": "CNMe⁻ has 1 stretched or broken N–C bond (3.40 Å). Without the long bond, its pieces are CN (Hirshfeld charge -0.92) and CH3 (Hirshfeld charge -0.08). So this value isn't comparable with an intact ion's. One determinant may give only part of the spin–orbit lowering of the free Ru, so thresholds that produce it may be too high.", "ωB97M-V": 1.97, "PBE0-D3(BJ)": 2.25, "r²SCAN-D4": 2.28, "B2GP-PLYP-D3(BJ)": 2.17, "CCSD(T)": 1.92}, {"member": "e⁻ + Ru(tBu-dad) → Ru + tBu-dad⁻ (L = tBu-dad, 1,4-di-tert-butyl-1,4-diazabutadiene)", "note": "The methods disagree on the spin of Ru(tBu-dad): the singlet is lower in r²SCAN-D4, by up to 0.09 eV. The relaxed Ru(tBu-dad) is taken as the triplet in every method. One determinant may give only part of the spin–orbit lowering of the free Ru, so thresholds that produce it may be too high.", "ωB97M-V": 2.13, "PBE0-D3(BJ)": 2.1, "r²SCAN-D4": 2.34, "B2GP-PLYP-D3(BJ)": 2.41}], "agreement": {"margin": 0.05, "all methods": {"on_each_member's_sign": {"agree": 2, "disagree": 0}, "on_each_pair's_order": {"agree": 0, "disagree": 1}}, "PBE0-D3(BJ) against ωB97M-V": {"on_each_member's_sign": {"agree": 2, "disagree": 0}, "on_each_pair's_order": {"agree": 0, "disagree": 1}, "mean_difference": 0.125, "mean_absolute_difference_as_percent_of_the_mean_size": 7.6, "mean_absolute_difference_in_changes_between_members_as_percent_of_their_mean_size": 193.7}, "r²SCAN-D4 against ωB97M-V": {"on_each_member's_sign": {"agree": 2, "disagree": 0}, "on_each_pair's_order": {"agree": 1, "disagree": 0}, "mean_difference": 0.26, "mean_absolute_difference_as_percent_of_the_mean_size": 12.7, "mean_absolute_difference_in_changes_between_members_as_percent_of_their_mean_size": 62.5}, "B2GP-PLYP-D3(BJ) against ωB97M-V": {"on_each_member's_sign": {"agree": 2, "disagree": 0}, "on_each_pair's_order": {"agree": 1, "disagree": 0}, "mean_difference": 0.24, "mean_absolute_difference_as_percent_of_the_mean_size": 11.7, "mean_absolute_difference_in_changes_between_members_as_percent_of_their_mean_size": 50.0}}}]}